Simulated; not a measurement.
{"formula": "CdGaSbS", "space_group": "R3m", "property": "lattice thermal conductivity", "of": {"temperature_K": 300}, "method": {"name": "the phonons' Boltzmann equation with three-phonon, four-phonon and isotope scattering, and wave-like tunnelling between branches, on forces from r²SCAN+rVV10", "program": "The DFT code, phono3py 4.13 and FourPhonon 1.3, with our own scripts for the force constants", "known_error": "In our test of r²SCAN near 300 K on 44 crystals that are bonded in three dimensions, it lay typically 13% above single crystals' measured values and 50% above polycrystals', and one in ten was off by a factor of 2."}, "notes": ["The crystal is taken as perfectly ordered, and any mixing of its elements on one kind of site, as in a solid solution, would usually lower the conductivity, and greatly if their masses differ widely.", "The conductivity is a mean over directions, for the perfect lattice as it is at 0 K, whether or not that survives to this temperature.", "The force constants were fitted to the forces in 150 randomly displaced supercells, with Born charges found by perturbation theory with r²SCAN.", "The strongest bonds set the cubic forces' share, which says little of a loosely held atom.", "The carriers' medians are weighted by the heat that each mode carries, and that of the free path needn't be the product of the other two. These medians follow whichever modes still carry the heat, so more scattering can raise them.", "Branches are counted from the lowest at each wavevector.", "The phonons' mesh has 3,249 wavevectors, and a listed mode's share of the heat is that of all its equivalent wavevectors together. The modes nearest Γ also stand for the longer waves that the mesh misses, so their shares, and those of the lowest frequencies, depend on the mesh. The four-phonon rates are sampled at random, so the lifetime and share of a mode that is scattered mostly that way can be far off.", "The grains' walls are taken to scatter every phonon. The values by axis within one grain have the bulk crystal's tunnelling.", "Wavevectors q are in the reciprocal axes of the conventional cell.", "The values leave out spin–orbit coupling.", "The remaining notes are on the crystal's structure and ground state.", "Without spin–orbit coupling, a narrow gap in r²SCAN+rVV10 of a compound of Sb, Te, Hg or Tl can be too wide as well as too narrow.", "With spin–orbit coupling a gap in r²SCAN+rVV10 is usually too narrow, so it needn't be nearer the real one than the gap without."], "structure": {"cell": {"a": 4.239, "c": 20.65}, "sites": [["Cd", "3a", 0, 0, 0], ["Ga", "3a", 0, 0, 0.489], ["Sb", "3a", 0, 0, 0.8655], ["S", "3a", 0, 0, 0.3762]], "relaxed_in": "r²SCAN+rVV10", "starting_structure": "a calculated one, made by putting other elements into a structure from the Materials Project or the Crystallography Open Database and relaxing it with the learned potential PET-OMat"}, "values": {"conductivity_W_per_m_K": 12, "conductivity_by_axis_W_per_m_K": {"a": 13, "b": 13, "c": 11}, "isotopically_pure_conductivity_W_per_m_K": 12, "conductivity_in_100_nm_grains_W_per_m_K": 5.3, "conductivity_by_axis_within_one_100_nm_grain_W_per_m_K": {"a": 5.9, "b": 5.9, "c": 4.2}, "frequency_below_which_heat_is_carried_in_100_nm_grains_cm-1": {"50%": 53, "90%": 103}, "percent_of_heat_by_the_lowest_three_branches_in_100_nm_grains": 63, "lattice_thermal_diffusivity_mm2_per_s": 8.4, "isochoric_heat_capacity_MJ_per_m3_K": 1.45, "heat_carriers": {"median_free_path_nm": 130, "median_speed_km_per_s": 2.1, "median_lifetime_ps": 63, "percent_of_heat_capacity_that_carries_half_the_heat": 1.0}, "frequency_below_which_heat_is_carried_cm-1": {"50%": 35, "90%": 77}, "percent_of_heat_by_frequency_cm-1": {"0 to 10": 2, "10 to 20": 17, "20 to 30": 24, "30 to 40": 12, "40 to 50": 13, "50 to 60": 10, "60 to 70": 7, "70 to 80": 6, "80 to 90": 2, "90 to 100": 2, "over 100": 5}, "percent_of_heat_by_branch": {"1": 27, "2": 30, "3": 22, "4": 7, "5": 12, "6": 1, "7 to 12": 2}, "modes_that_carry_the_most_heat": [{"branch": 3, "at": "q = (1/19, 0, 0)", "equivalent_wavevectors": 6, "frequency_cm-1": 21, "speed_km_per_s": 4.4, "lifetime_ps": 350, "percent_of_heat": 6.6}, {"branch": 2, "at": "q = (1/19, 0, 0)", "equivalent_wavevectors": 6, "frequency_cm-1": 11, "speed_km_per_s": 2.3, "lifetime_ps": 890, "percent_of_heat": 4.7}, {"branch": 1, "at": "q = (1/19, 0, 1/3)", "equivalent_wavevectors": 6, "frequency_cm-1": 17, "speed_km_per_s": 2.3, "lifetime_ps": 520, "percent_of_heat": 2.7}, {"branch": 3, "at": "q = (0, 0, 1/3)", "equivalent_wavevectors": 2, "frequency_cm-1": 25, "speed_km_per_s": 4.5, "lifetime_ps": 250, "percent_of_heat": 2.2}, {"branch": 1, "at": "q = (1/19, 0, 0)", "equivalent_wavevectors": 6, "frequency_cm-1": 9, "speed_km_per_s": 2.1, "lifetime_ps": 520, "percent_of_heat": 2.2}, {"branch": 2, "at": "q = (0, 1/19, 1/3)", "equivalent_wavevectors": 6, "frequency_cm-1": 19, "speed_km_per_s": 2.7, "lifetime_ps": 300, "percent_of_heat": 2.1}, {"branch": 1, "at": "q = (1/19, 1/19, 1/3)", "equivalent_wavevectors": 12, "frequency_cm-1": 21, "speed_km_per_s": 2.5, "lifetime_ps": 220, "percent_of_heat": 2.0}, {"branch": 2, "at": "q = (1/19, 1/19, 1/3)", "equivalent_wavevectors": 12, "frequency_cm-1": 22, "speed_km_per_s": 2.5, "lifetime_ps": 200, "percent_of_heat": 1.8}], "heat_capacity_weighted_anharmonic_linewidth_percent_of_frequency": 0.97, "cubic_forces_at_classical_thermal_displacements_percent_of_harmonic": 19, "four_phonon_percent_of_heat_carrying_phonons_scattering": 18, "tunnelling_percent_of_conductivity": 0}, "ground_state": {"method": "r²SCAN+rVV10", "program": "dft", "energy_above_hull_meV_per_atom": 14, "magnetic_order": "none"}, "notes_on_the_results": {"notes": ["The conductivity would be 24% higher without four-phonon scattering, and 2% lower in the relaxation-time approximation.", "Our own correction for the longest sound waves, which phono3py's mesh samples poorly, gives 12% of the conductivity.", "By the fitted force constants, the lowest optical mode at Γ is 44 cm⁻¹, moving the atoms mostly perpendicular to c, with 50% of its kinetic energy on Cd, 27% on Sb and 15% on Ga; and the lowest mode of the waves that double the cell, at q = (0, 0, 3/2), is 30 cm⁻¹, moving the atoms mostly perpendicular to c, with 43% of its kinetic energy on Sb, 26% on Ga and 25% on Cd. Under 40 cm⁻¹ the fit can be off by tens of cm⁻¹, and can hide a weak instability.", "A separate calculation of its harmonic spectrum, by frozen waves, found no imaginary mode at its own wavevectors."]}, "run_times": {"this_property": ["Drawing of randomly displaced supercells: 1 s on 4 vCPUs (Intel Xeon).", "r²SCAN+rVV10 single point, 62 runs: from 8 s (32 atoms, 2×2×2 k-mesh) to 22 s (32 atoms, 18 k-points) on 16 vCPUs, summing to 12 min.", "r²SCAN+rVV10 single point, 92 runs: from 10 s (16 atoms, 2×2×2 k-mesh) to 28 s (28 atoms, 8 k-points) on 4 vCPUs (AMD EPYC), summing to 30 min.", "r²SCAN DFPT permittivity and Born charges with their ground state (4 atoms, 392 k-points, further k-points of its own for the field's response): 37 s on 16 vCPUs (AMD EPYC).", "phono3py and FourPhonon, phonon Boltzmann transport with three-phonon scattering and randomly sampled four-phonon processes, after a fit of force constants to given forces (4 atoms, 3,249 three-phonon q-points): 1.8 min on 16 vCPUs (Intel Xeon).", "Together these used 5.9 vCPU-hours."]}}